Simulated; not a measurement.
{"formula": "Nb6Mo5Pt", "space_group": "Immm", "property": "optical response and colour of a metal", "method": {"name": "r²SCAN", "program": "dft", "known_error": "In our tests on 21 metals, its reflectance near 633 nm missed the measured one by 4 percentage points in the median, but by 19 to 28 in copper, TiN and AuAl₂, and in an earlier test by 38 in VN."}, "notes": ["The spectrum is that of independent particles, without local fields or spin–orbit coupling. The free electrons' damping isn't calculated, but taken as 0.1 eV. The transitions between bands are smeared by 0.1 eV, and their lifetimes, which would smooth peaks and dips, are left out.", "A reflectance is a flat surface's at normal incidence, and the colour is that of its mirror reflection in daylight. They and ε are means over polarisations. The film is free-standing and has that mean ε, and the sunlight is AM1.5G. The sphere is far smaller than the wavelength, and a value for a range is a mean over photon energy.", "The lowest plasmon is taken as the first energy at which ε₁ rises through zero with an ε₂ under 2, or under 5 if that zero is sharp. The strongest peak of energy loss can lie far higher. Over 8 eV ε₁ often grazes zero, so the plasmon can be many eV wide, and another zero could have counted. Its energy hasn't been tested against measurement."], "structure": {"cell": {"a": 4.554, "b": 6.429, "c": 13.652}, "sites": [["Nb", "4g", 0, 0.2417, 0], ["Nb", "8l", 0, 0.2536, 0.3308], ["Mo", "2b", 0, 0.5, 0.5], ["Mo", "4i", 0, 0, 0.1673], ["Mo", "4j", 0.5, 0, 0.3373], ["Pt", "2c", 0.5, 0.5, 0]], "relaxed_in": "r²SCAN", "starting_structure": "a calculated one from the Alexandria database"}, "values": {"unscreened_plasma_energy_of_free_electrons_eV": 4.62, "least_unscreened_plasma_energy_over_polarisations_eV": 4.34, "polarisation_of_plasmon_and_onset": "along b", "lowest_plasmon_eV": 11.4, "interband_onset_eV": null, "reflectance_percent": {"450 nm": 57, "550 nm": 62, "633 nm": 68, "650 nm": 68}, "permittivity_at_633_nm": {"ε1": -11, "ε2": 33}, "interband_ε2": {"0.5 eV": 136, "0.75 eV": 74, "1 eV": 52, "1.25 eV": 49, "1.5 eV": 50, "2 eV": 31, "3 eV": 22, "5 eV": 17}, "plasmonic_quality_−ε1/ε2_at_633_nm": 0.34, "colour_CIELAB": {"L*": 83, "a*": 2, "b*": 6, "C*": 6}, "sunlight_absorbed_by_an_opaque_piece_percent": 33, "daylight_through_a_10_nm_film_percent": 15, "width_of_hyperbolic_range_eV": 0.0, "absorption_of_a_small_sphere_in_water_um2_per_um3": {"400 to 700 nm": 11, "700 to 1350 nm": 2.9}, "mean_interband_ε2_from_800_to_2500_nm": 65}, "ground_state": {"method": "r²SCAN", "program": "dft", "energy_above_hull_meV_per_atom": 4, "magnetic_order": "none"}, "notes_on_the_results": {"notes": ["The free electrons' plasma energy is 4.62 eV (4.3 along a, 5.1 along b and 4.4 along c). The plasmon is given for light polarised along b, where the crystal conducts best. That polarisation's ε₁ first rises through zero at 3.18 eV, but with an ε₂ of 21 that is too damped to count as a plasmon. The lowest zero that is sharp, or has little loss, is the plasmon at 11.40 eV.", "For light polarised along b, the ε₂ of the transitions between bands is already over 1 at 0.3 eV, the lowest energy that is looked at, so no onset is given. A clear window, in which it stays under 1 just above the plasmon, is looked for only where the plasmon lies under 5 eV.", "The absorption of a small sphere of it in water has no strong, clear peak between 0.5 and 5 eV, but rises to 29 μm² per μm³ by 5 eV. The sphere's plasmon needs ε₁ near −3.5 and a small ε₂.", "From 2.84 eV to 3.39 eV, ε₁ is negative for one polarisation and positive for another, and that is the widest of several such stretches. But to count as hyperbolic it has to be larger in size than ε₂ in both, and no such range is 0.05 eV wide. Within that stretch it comes nearest at 2.96 eV, where ε is 0.84 + 22i along a, −0.76 + 21i along b and −0.99 + 22i along c."]}, "run_times": {"this_property": ["r²SCAN single point with independent-particle optics (12 atoms, 320 k-points, 160-point k-mesh for the optics, 204 bands, k·p interpolation between the k-points): 3.4 min on 4 vCPUs (AMD EPYC)."]}}